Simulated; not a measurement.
{"formula": "Li2PbPdCl8", "space_group": "P-1", "property": "electric field gradients and quadrupole couplings", "method": {"name": "r²SCAN+rVV10", "program": "dft", "known_error": "In our tests on 74 crystals, 83 quadrupole couplings of various elements lay typically 10% from the measured ones, and within 25% four times in five, though small ones can be far off."}, "notes": ["The gradients are for atoms at rest. Vzz is the tensor's principal value of largest size. A coupling is the size of eQVzz/h, for the isotope's tabulated quadrupole moment Q (Stone, IAEA, INDC(NDS)-0833, 2021). A site's number counts its element's sites in the structure's order.", "Spin–orbit coupling is left out, which can move the gradients at and beside Pb. In our tests it moved some heavy elements' by next to nothing, and Bi's in Bi₂Se₃ by over half.", "We haven't compared a gradient at Pb with measurement, so the known error doesn't cover it."], "caution": "Some of these results are doubtful; see the notes after them.", "structure": {"cell": {"a": 6.164, "b": 6.264, "c": 7.896, "alpha": 68.24, "beta": 83.4, "gamma": 81.19}, "sites": [["Li", "2i", 0.478, 0.5062, 0.795], ["Pb", "1a", 0, 0, 0], ["Pd", "1g", 0, 0.5, 0.5], ["Cl", "2i", 0.0705, 0.498, 0.7858], ["Cl", "2i", 0.1599, 0.8431, 0.3639], ["Cl", "2i", 0.3392, 0.2839, 0.4901], ["Cl", "2i", 0.4289, 0.7935, 0.9283]], "relaxed_in": "r²SCAN+rVV10", "starting_structure": "a calculated one from the Alexandria database"}, "values": {"sites": {"Li": {"Vzz_1e21_V_per_m2": 0.092, "asymmetry": 0.98, "isotope": "7Li", "quadrupole_coupling_size_MHz": 0.089, "highest_NQR_line_MHz": 0.051}, "Pb": {"Vzz_1e21_V_per_m2": 26.6, "asymmetry": 0.67}, "Pd": {"Vzz_1e21_V_per_m2": null}, "Cl1": {"Vzz_1e21_V_per_m2": 23.2, "asymmetry": 0.18, "Vzz_axis": "towards a neighbouring Pd", "isotope": "35Cl", "quadrupole_coupling_size_MHz": 45.9, "highest_NQR_line_MHz": 23.1}, "Cl2": {"Vzz_1e21_V_per_m2": 25.7, "asymmetry": 0.38, "Vzz_axis": "towards a neighbouring Pd", "isotope": "35Cl", "quadrupole_coupling_size_MHz": 50.7, "highest_NQR_line_MHz": 25.9}, "Cl3": {"Vzz_1e21_V_per_m2": 27.9, "asymmetry": 0.17, "Vzz_axis": "towards a neighbouring Pd", "isotope": "35Cl", "quadrupole_coupling_size_MHz": 55.1, "highest_NQR_line_MHz": 27.7}, "Cl4": {"Vzz_1e21_V_per_m2": 5.06, "asymmetry": 0.2, "Vzz_axis": "at 68° to its shortest bond (to Li)", "isotope": "35Cl", "quadrupole_coupling_size_MHz": 10.0, "highest_NQR_line_MHz": 5.03}}}, "ground_state": {"method": "r²SCAN+rVV10", "program": "dft", "energy_above_hull_meV_per_atom": 76, "magnetic_order": "none"}, "notes_on_the_results": {"notes": ["In 10²¹ V/m², Vzz comes out as +5.32 (asymmetry 0.78) at Pd. That isn't given as a value, since it's what is left of large parts that cancel, on which our codes have disagreed.", "By Löwdin's projections, Cl1's p orbital along the axis of Vzz holds 1.55 electrons, and the two across it 1.91 each on average; Cl2's p orbital along the axis of Vzz holds 1.51 electrons, and the two across it 1.90 each on average; Cl3's p orbital along the axis of Vzz holds 1.50 electrons, and the two across it 1.96 each on average. These counts move charge from anions to cations, so they compare only between sites with like neighbours, and to about 0.03 electron. In our tests such counts followed large changes of a gradient, but not always those of about 10%.", "Where the asymmetry is near 1, Vzz's sign and axis say little.", "The remaining notes are on the crystal's structure and ground state.", "In our tests on compounds of Rh, Ir, Pd, Pt or Au with oxygen or a halogen, so narrow a gap in r²SCAN+rVV10 was typically 45 to 65% narrower than HSE06's, which may itself be too wide."]}, "run_times": {"this_property": ["r²SCAN+rVV10 single point with electric field gradients (12 atoms, 144 k-points): 14 s on 16 vCPUs (Intel Xeon).", "r²SCAN+rVV10 single point (12 atoms, 144 k-points): 19 s on 16 vCPUs (Intel Xeon).", "Together these used 8.8 vCPU-minutes."]}}